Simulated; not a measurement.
{"material": "amorphous Ga₀.₆Hf₀.₄O₁.₇ on AlGaAs₂", "family": "amorphous insulators on silicon, germanium and other cubic channels", "design": {"channel": "AlGaAs2", "host": "Ga", "guest": "Hf", "share": 0.4, "nitrogen": 0}, "what": "one periodic stack of amorphous Ga₀.₆Hf₀.₄O₁.₇ and AlGaAs₂(001), with two interfaces", "formula": "Al24Ga56Hf21As40O102", "method": "A stack is periodic, with two abrupt interfaces on AlGaAs₂(001), and has no native oxide, interlayer, hydrogen or fixed charge. Both of the channel's faces end in Al and Ga. The insulator has just enough extra anions to take the electrons of the faces' cut bonds. The channel is an unstrained, ordered cell of eight atoms, and not a random alloy. The insulator was melted and quenched between the faces by the learned potential PET-MAD, with every mass set to 25 u, under restraints that keep the channel whole, its back bonds free of anions, the anions apart and the film unpolarised. Then r²SCAN relaxed it for up to about eight steps at one k-point, with the channel's inner planes held, and lined up the two sides by the potentials at their atoms. The insulator's edges are medians over 6 cells of the glass alone, which PET-MAD quenched and r²SCAN relaxed. They are from PBE0 with 1/ε∞ of exact exchange, in one snapshot of PET-MAD's zero-point and 300 K vibrations. The channel's edges are HSE06's at r²SCAN's lattice, with the valence edge raised as spin–orbit coupling raises r²SCAN's. The code is our DFT code, but for the channel's lattice and spin–orbit shift and the glass's ε∞, which are VASP's.", "check_against_measurements": {"summary": "This method failed its check, against internal photoemission from one group on 12 channels and photoemission from seven groups on silicon. Between channels, a change in the insulator's conduction edge over the channel's valence edge was 0.68 eV off (root mean square), where 0.5 was allowed and predicting no change gives 0.70. A change of insulator was 0.69 eV off for electrons, against 0.64, and 0.87 for holes, against 0.92. Without silica, both were about twice as far off as predicting no change. Against internal photoemission, the conduction edges of insulators other than silica lay 0.5 eV too low on silicon, on average, and 0.5 eV too high on germanium. Barriers for holes were 0.7 eV too high on average, and Al₂O₃'s and HfO₂'s on silicon 0.9 to 2.3 eV too high. Nine of the alloy channels weren't compared, SiGe among them. The channel's gap, which the barrier for electrons subtracts, is unchecked, as are the density, the permittivity and the bonds.", "properties": {}}, "caveats": ["The potential feels no long-range field, and it sets where the ions near the interface end up, and so the interface's dipole. Melting eight pairs again in r²SCAN moved their mean barriers by up to 0.7 eV, and the standard errors leave that out.", "A stack has a gap if r²SCAN gives it over 0.3 eV at its one k-point. The others are averaged in, and the mean is unsound if they are the majority.", "By our own rule, a cell is partly crystallised if its cations' strongest Bragg peak is over half a perfect crystal's. Glassy ones have 0.15 to 0.4 of it, and some lie between.", "The hybrid's gaps of these glasses can miss those of real films by about 2 eV either way. Silica's is 9.9 eV against a measured 8.9 (Afanas'ev and Stesmans, 2000)."], "this_stack": {"electron_barrier_ev": 0.076, "hole_barrier_ev": 3.517, "r2scan_gap_at_one_k_point_ev": 1.447}, "mean_of_all_stacks": {"electron_barrier_ev": 0.3, "hole_barrier_ev": 3.294, "percent_with_a_gap": 100.0}, "partly_crystallised": false, "strongest_bragg_peak_of_the_cations": 0.291, "mean_atom_of_the_channel_faces": {"bonds_to_insulator_anions": 2.0, "bonds_to_insulator_cations": 0.125, "bonds_along_the_face": 0.0, "share_with_under_four_bonds": 0.0}, "largest_force_left_ev_angstrom": 0.13, "quench_ps": 14.1, "structure_from_learned_potential": {"lattice_angstrom": [[11.347, 0.0, 0.0], [0.0, 11.347, 0.0], [0.0, 0.0, 31.742]], "sites_fractional": [["Al", 0.9763, 0.9858, 0.4403], ["Ga", 0.296, 0.2779, 0.449], ["Al", 0.0329, 0.5078, 0.448], ["Ga", 0.2377, 0.7264, 0.4394], ["Al", 0.5435, 0.0048, 0.4601], ["Ga", 0.7434, 0.2171, 0.447], ["Al", 0.4959, 0.4874, 0.4541], ["Ga", 0.7718, 0.7619, 0.4404], ["As", 0.1385, 0.3697, 0.4032], ["As", 0.3975, 0.1205, 0.4098], ["As", 0.1266, 0.8746, 0.4014], ["As", 0.3841, 0.6138, 0.4021], ["As", 0.6269, 0.369, 0.4073], ["As", 0.8723, 0.1228, 0.3961], ["As", 0.6226, 0.874, 0.4033], ["As", 0.8858, 0.6152, 0.4027], ["Al", 0.0042, 0.2523, 0.3576], ["Ga", 0.2572, 0.0054, 0.3608], ["Al", 0.0016, 0.7492, 0.3571], ["Ga", 0.2521, 0.4992, 0.3568], ["Al", 0.5029, 0.249, 0.3596], ["Ga", 0.7443, 0.9964, 0.356], ["Al", 0.4993, 0.7487, 0.3582], ["Ga", 0.7495, 0.4961, 0.3598], ["As", 0.1246, 0.125, 0.3128], ["As", 0.3754, 0.375, 0.3128], ["As", 0.1246, 0.625, 0.3128], ["As", 0.3754, 0.875, 0.3128], ["As", 0.6246, 0.125, 0.3128], ["As", 0.8754, 0.375, 0.3128], ["As", 0.6246, 0.625, 0.3128], ["As", 0.8754, 0.875, 0.3128], ["Al", 0.0, 0.0, 0.2681], ["Ga", 0.25, 0.25, 0.2681], ["Al", 0.0, 0.5, 0.2681], ["Ga", 0.25, 0.75, 0.2681], ["Al", 0.5, 0.0, 0.2681], ["Ga", 0.75, 0.25, 0.2681], ["Al", 0.5, 0.5, 0.2681], ["Ga", 0.75, 0.75, 0.2681], ["As", 0.1246, 0.375, 0.2234], ["As", 0.3754, 0.125, 0.2234], ["As", 0.1246, 0.875, 0.2234], ["As", 0.3754, 0.625, 0.2234], ["As", 0.6246, 0.375, 0.2234], ["As", 0.8754, 0.125, 0.2234], ["As", 0.6246, 0.875, 0.2234], ["As", 0.8754, 0.625, 0.2234], ["Al", 0.0, 0.25, 0.1787], ["Ga", 0.25, 0.0, 0.1787], ["Al", 0.0, 0.75, 0.1787], ["Ga", 0.25, 0.5, 0.1787], ["Al", 0.5, 0.25, 0.1787], ["Ga", 0.75, 0.0, 0.1787], ["Al", 0.5, 0.75, 0.1787], ["Ga", 0.75, 0.5, 0.1787], ["As", 0.1246, 0.125, 0.1341], ["As", 0.3754, 0.375, 0.1341], ["As", 0.1246, 0.625, 0.1341], ["As", 0.3754, 0.875, 0.1341], ["As", 0.6246, 0.125, 0.1341], ["As", 0.8754, 0.375, 0.1341], ["As", 0.6246, 0.625, 0.1341], ["As", 0.8754, 0.875, 0.1341], ["Al", 0.9976, 0.0033, 0.0909], ["Ga", 0.245, 0.2575, 0.0865], ["Al", 0.0102, 0.4952, 0.0859], ["Ga", 0.2459, 0.7488, 0.0887], ["Al", 0.5045, 0.0016, 0.0896], ["Ga", 0.7519, 0.2453, 0.0868], ["Al", 0.5056, 0.4955, 0.0901], ["Ga", 0.7537, 0.7473, 0.0877], ["As", 0.1344, 0.3793, 0.0346], ["As", 0.386, 0.137, 0.0453], ["As", 0.1213, 0.8836, 0.0467], ["As", 0.3793, 0.6189, 0.0482], ["As", 0.6314, 0.3828, 0.0421], ["As", 0.8832, 0.1206, 0.0433], ["As", 0.6252, 0.8753, 0.0448], ["As", 0.8962, 0.6346, 0.043], ["Al", 0.9783, 0.2658, 0.993], ["Ga", 0.2672, 0.0005, 0.0068], ["Al", 0.0011, 0.782, 0.993], ["Ga", 0.2953, 0.5061, 0.9899], ["Al", 0.4826, 0.2825, 0.999], ["Ga", 0.7765, 0.9682, 0.0001], ["Al", 0.4755, 0.7645, 0.0049], ["Ga", 0.7886, 0.4931, 0.0011], ["Ga", 0.603, 0.5415, 0.6125], ["O", 0.3907, 0.3167, 0.5886], ["Hf", 0.0029, 0.0663, 0.8291], ["O", 0.6492, 0.2866, 0.6408], ["O", 0.5362, 0.8291, 0.6579], ["Ga", 0.5391, 0.809, 0.9169], ["O", 0.7208, 0.3893, 0.7795], ["O", 0.2508, 0.514, 0.5455], ["Ga", 0.2374, 0.9323, 0.8518], ["Ga", 0.4519, 0.0633, 0.8879], ["O", 0.8134, 0.5213, 0.5426], ["Ga", 0.251, 0.8505, 0.9459], ["O", 0.5969, 0.4373, 0.5683], ["Ga", 0.071, 0.7533, 0.8903], ["Hf", 0.1408, 0.1153, 0.5173], ["O", 0.2234, 0.7707, 0.5724], ["O", 0.9352, 0.4174, 0.5993], ["O", 0.8162, 0.2271, 0.5828], ["Ga", 0.6451, 0.7709, 0.8423], ["O", 0.4255, 0.9242, 0.5882], ["O", 0.0013, 0.4354, 0.4941], ["O", 0.0766, 0.9042, 0.8633], ["O", 0.2543, 0.4979, 0.6527], ["O", 0.7619, 0.0091, 0.7158], ["O", 0.6178, 0.6768, 0.5797], ["Ga", 0.3792, 0.8629, 0.6412], ["Hf", 0.41, 0.1124, 0.7026], ["O", 0.1804, 0.9982, 0.5646], ["O", 0.5686, 0.572, 0.4884], ["Hf", 0.0747, 0.79, 0.7706], ["O", 0.3912, 0.381, 0.969], ["O", 0.4795, 0.9308, 0.5008], ["O", 0.4961, 0.7189, 0.8671], ["O", 0.42, 0.7001, 0.7276], ["Hf", 0.994, 0.5064, 0.7233], ["O", 0.5538, 0.7164, 0.9621], ["O", 0.7565, 0.0459, 0.9515], ["O", 0.0396, 0.2319, 0.5549], ["Ga", 0.6247, 0.249, 0.7756], ["O", 0.3191, 0.7146, 0.649], ["Ga", 0.8831, 0.5868, 0.5914], ["O", 0.6631, 0.9104, 0.8165], ["O", 0.3407, 0.2767, 0.689], ["O", 0.7396, 0.1754, 0.8073], ["O", 0.1802, 0.8697, 0.7257], ["O", 0.6962, 0.8014, 0.898], ["O", 0.1104, 0.3629, 0.72], ["Ga", 0.3247, 0.3788, 0.5341], ["Hf", 0.8777, 0.3153, 0.8094], ["Ga", 0.2649, 0.3601, 0.7354], ["O", 0.0079, 0.6748, 0.8168], ["Hf", 0.9106, 0.3583, 0.5374], ["O", 0.2707, 0.8042, 0.8903], ["Ga", 0.9056, 0.9677, 0.7331], ["O", 0.0248, 0.0893, 0.4751], ["Hf", 0.8139, 0.3599, 0.6399], ["O", 0.7762, 0.267, 0.9138], ["Ga", 0.8013, 0.724, 0.713], ["Ga", 0.6997, 0.5591, 0.7735], ["O", 0.8812, 0.377, 0.9825], ["O", 0.6576, 0.7233, 0.7415], ["Ga", 0.7528, 0.4269, 0.9058], ["O", 0.3886, 0.455, 0.8728], ["O", 0.0268, 0.799, 0.5272], ["O", 0.991, 0.4441, 0.7901], ["O", 0.9162, 0.6946, 0.8953], ["Ga", 0.5395, 0.8093, 0.7165], ["O", 0.8717, 0.8892, 0.4621], ["O", 0.304, 0.6045, 0.8138], ["O", 0.2819, 0.7551, 0.4952], ["O", 0.6078, 0.1033, 0.879], ["O", 0.0992, 0.7689, 0.9495], ["Ga", 0.717, 0.0409, 0.8423], ["O", 0.3753, 0.0176, 0.8391], ["O", 0.8645, 0.0418, 0.8703], ["Hf", 0.3285, 0.9003, 0.5282], ["O", 0.023, 0.9936, 0.6285], ["Ga", 0.8813, 0.6123, 0.8469], ["O", 0.3059, 0.598, 0.9419], ["O", 0.7414, 0.6515, 0.8209], ["O", 0.2955, 0.9913, 0.6672], ["O", 0.125, 0.6222, 0.4647], ["O", 0.663, 0.0937, 0.4777], ["O", 0.3478, 0.8457, 0.9932], ["O", 0.108, 0.8064, 0.6437], ["Hf", 0.3337, 0.6274, 0.8823], ["O", 0.0469, 0.6223, 0.5823], ["O", 0.7576, 0.5551, 0.9441], ["O", 0.259, 0.012, 0.4895], ["O", 0.2451, 0.2567, 0.5062], ["O", 0.7037, 0.9283, 0.5493], ["O", 0.7681, 0.7672, 0.6608], ["O", 0.3973, 0.389, 0.4788], ["Hf", 0.6933, 0.8203, 0.6114], ["Hf", 0.002, 0.2239, 0.7051], ["Hf", 0.1581, 0.6528, 0.5285], ["O", 0.8587, 0.825, 0.9739], ["Hf", 0.1368, 0.5355, 0.8123], ["O", 0.8547, 0.179, 0.662], ["O", 0.1716, 0.1033, 0.8341], ["O", 0.8494, 0.7562, 0.5832], ["Ga", 0.5165, 0.4247, 0.8361], ["O", 0.0229, 0.5881, 0.6705], ["O", 0.4602, 0.9443, 0.9247], ["Hf", 0.0724, 0.8723, 0.5844], ["O", 0.5973, 0.4004, 0.8863], ["O", 0.2208, 0.0063, 0.9522], ["Hf", 0.9746, 0.1484, 0.6068], ["O", 0.3804, 0.2157, 0.8818], ["O", 0.7587, 0.5308, 0.6326], ["O", 0.8069, 0.2491, 0.5013], ["O", 0.5339, 0.2271, 0.9505], ["O", 0.965, 0.2337, 0.8552], ["Ga", 0.792, 0.7188, 0.9341], ["O", 0.2436, 0.3506, 0.7946], ["O", 0.8908, 0.3719, 0.6977], ["O", 0.0316, 0.0464, 0.7085], ["O", 0.0107, 0.1828, 0.9492], ["O", 0.4874, 0.2861, 0.8049], ["O", 0.576, 0.1795, 0.7249], ["Ga", 0.448, 0.3412, 0.9136], ["O", 0.0765, 0.224, 0.6487], ["Ga", 0.3584, 0.3804, 0.6416], ["O", 0.5072, 0.1035, 0.6507], ["O", 0.9723, 0.9413, 0.786], ["O", 0.3124, 0.1105, 0.7591], ["O", 0.5433, 0.5403, 0.7952], ["Ga", 0.5613, 0.2962, 0.5898], ["O", 0.6883, 0.0013, 0.6245], ["Hf", 0.8537, 0.8471, 0.5257], ["O", 0.2322, 0.8528, 0.8001], ["Ga", 0.1304, 0.9471, 0.6755], ["Ga", 0.665, 0.1569, 0.9303], ["Ga", 0.3041, 0.9362, 0.7577], ["O", 0.8474, 0.4556, 0.8587], ["O", 0.583, 0.1532, 0.5629], ["O", 0.7543, 0.7227, 0.4976], ["Ga", 0.3798, 0.5943, 0.6823], ["O", 0.9627, 0.1923, 0.7727], ["O", 0.15, 0.6043, 0.8718], ["Hf", 0.3164, 0.1971, 0.8195], ["Hf", 0.6877, 0.116, 0.6749], ["Ga", 0.9079, 0.1706, 0.908], ["O", 0.3597, 0.4888, 0.7297], ["Hf", 0.7501, 0.1046, 0.5393], ["Ga", 0.4062, 0.5939, 0.7709], ["O", 0.4536, 0.9434, 0.7329], ["O", 0.8321, 0.5786, 0.7377], ["O", 0.1235, 0.6149, 0.7537], ["O", 0.9373, 0.8042, 0.7266], ["Hf", 0.1525, 0.6382, 0.6334], ["Ga", 0.6752, 0.5997, 0.5271], ["O", 0.4859, 0.5002, 0.6505], ["O", 0.913, 0.0148, 0.5533], ["Ga", 0.5377, 0.0339, 0.5989]]}, "structure_after_r2scan": {"lattice_angstrom": [[11.347, 0.0, 0.0], [0.0, 11.347, 0.0], [0.0, 0.0, 31.742]], "sites_fractional": [["Al", 0.968, 0.9865, 0.4415], ["Ga", 0.2889, 0.2795, 0.4499], ["Al", 0.0249, 0.5082, 0.4485], ["Ga", 0.2288, 0.7284, 0.4395], ["Al", 0.5325, 0.0051, 0.4597], ["Ga", 0.7334, 0.2188, 0.4472], ["Al", 0.4868, 0.4894, 0.454], ["Ga", 0.7641, 0.7623, 0.4406], ["As", 0.1335, 0.3698, 0.4041], ["As", 0.3908, 0.1231, 0.4104], ["As", 0.1204, 0.8779, 0.402], ["As", 0.3768, 0.6164, 0.4028], ["As", 0.6219, 0.3716, 0.4079], ["As", 0.8659, 0.1251, 0.3972], ["As", 0.6175, 0.8749, 0.4036], ["As", 0.8801, 0.6167, 0.4034], ["Al", 0.0018, 0.2507, 0.3578], ["Ga", 0.2548, 0.0049, 0.3605], ["Al", 0.9994, 0.7484, 0.3573], ["Ga", 0.2495, 0.4979, 0.357], ["Al", 0.5007, 0.2484, 0.3597], ["Ga", 0.7425, 0.9952, 0.356], ["Al", 0.497, 0.7474, 0.3581], ["Ga", 0.7476, 0.4957, 0.3593], ["As", 0.1246, 0.125, 0.3128], ["As", 0.3754, 0.375, 0.3128], ["As", 0.1246, 0.625, 0.3128], ["As", 0.3754, 0.875, 0.3128], ["As", 0.6246, 0.125, 0.3128], ["As", 0.8754, 0.375, 0.3128], ["As", 0.6246, 0.625, 0.3128], ["As", 0.8754, 0.875, 0.3128], ["Al", 0.0, 0.0, 0.2681], ["Ga", 0.25, 0.25, 0.2681], ["Al", 0.0, 0.5, 0.2681], ["Ga", 0.25, 0.75, 0.2681], ["Al", 0.5, 0.0, 0.2681], ["Ga", 0.75, 0.25, 0.2681], ["Al", 0.5, 0.5, 0.2681], ["Ga", 0.75, 0.75, 0.2681], ["As", 0.1246, 0.375, 0.2234], ["As", 0.3754, 0.125, 0.2234], ["As", 0.1246, 0.875, 0.2234], ["As", 0.3754, 0.625, 0.2234], ["As", 0.6246, 0.375, 0.2234], ["As", 0.8754, 0.125, 0.2234], ["As", 0.6246, 0.875, 0.2234], ["As", 0.8754, 0.625, 0.2234], ["Al", 0.0, 0.25, 0.1787], ["Ga", 0.25, 0.0, 0.1787], ["Al", 0.0, 0.75, 0.1787], ["Ga", 0.25, 0.5, 0.1787], ["Al", 0.5, 0.25, 0.1787], ["Ga", 0.75, 0.0, 0.1787], ["Al", 0.5, 0.75, 0.1787], ["Ga", 0.75, 0.5, 0.1787], ["As", 0.1246, 0.125, 0.1341], ["As", 0.3754, 0.375, 0.1341], ["As", 0.1246, 0.625, 0.1341], ["As", 0.3754, 0.875, 0.1341], ["As", 0.6246, 0.125, 0.1341], ["As", 0.8754, 0.375, 0.1341], ["As", 0.6246, 0.625, 0.1341], ["As", 0.8754, 0.875, 0.1341], ["Al", 0.9966, 0.0041, 0.0901], ["Ga", 0.2422, 0.2585, 0.0869], ["Al", 0.0069, 0.4968, 0.0857], ["Ga", 0.2454, 0.7492, 0.0889], ["Al", 0.5009, 0.0046, 0.0898], ["Ga", 0.7499, 0.2458, 0.0871], ["Al", 0.5038, 0.4967, 0.0898], ["Ga", 0.7497, 0.751, 0.0882], ["As", 0.1285, 0.3794, 0.034], ["As", 0.3791, 0.1359, 0.0452], ["As", 0.1157, 0.8783, 0.0458], ["As", 0.3782, 0.6215, 0.0475], ["As", 0.6255, 0.3786, 0.0414], ["As", 0.8803, 0.1235, 0.0423], ["As", 0.6218, 0.8809, 0.0447], ["As", 0.8854, 0.633, 0.0429], ["Al", 0.9714, 0.2675, 0.991], ["Ga", 0.2629, 0.997, 0.0067], ["Al", 0.9808, 0.7795, 0.994], ["Ga", 0.2828, 0.5087, 0.9915], ["Al", 0.4708, 0.2832, 0.9992], ["Ga", 0.77, 0.9755, 0.9987], ["Al", 0.4746, 0.7678, 0.0045], ["Ga", 0.778, 0.4897, 0.001], ["Ga", 0.5791, 0.5442, 0.613], ["O", 0.3695, 0.3195, 0.5898], ["Hf", 0.9782, 0.0802, 0.8277], ["O", 0.6266, 0.2893, 0.6418], ["O", 0.5138, 0.8273, 0.6581], ["Ga", 0.5216, 0.8198, 0.9161], ["O", 0.6944, 0.3941, 0.7792], ["O", 0.2391, 0.5233, 0.5465], ["Ga", 0.2138, 0.9318, 0.8542], ["Ga", 0.4294, 0.0691, 0.8891], ["O", 0.7921, 0.5226, 0.5438], ["Ga", 0.2288, 0.8445, 0.9481], ["O", 0.5738, 0.4392, 0.5691], ["Ga", 0.0376, 0.7527, 0.8921], ["Hf", 0.1304, 0.1244, 0.5188], ["O", 0.207, 0.7752, 0.5734], ["O", 0.9144, 0.4215, 0.6008], ["O", 0.7954, 0.2327, 0.5835], ["Ga", 0.6207, 0.776, 0.8417], ["O", 0.4065, 0.9265, 0.5889], ["O", 0.9868, 0.4431, 0.4957], ["O", 0.0548, 0.8974, 0.8644], ["O", 0.2316, 0.4983, 0.6531], ["O", 0.7381, 0.0143, 0.7171], ["O", 0.5967, 0.6796, 0.5804], ["Ga", 0.3571, 0.863, 0.6413], ["Hf", 0.3854, 0.1117, 0.7032], ["O", 0.1655, 0.0043, 0.5649], ["O", 0.5518, 0.578, 0.489], ["Hf", 0.0479, 0.7959, 0.7741], ["O", 0.3799, 0.3851, 0.9703], ["O", 0.469, 0.93, 0.5006], ["O", 0.4755, 0.7235, 0.8686], ["O", 0.3971, 0.7003, 0.7286], ["Hf", 0.9712, 0.5084, 0.725], ["O", 0.5644, 0.731, 0.9617], ["O", 0.754, 0.0613, 0.9498], ["O", 0.0215, 0.2364, 0.5564], ["Ga", 0.5995, 0.2533, 0.7754], ["O", 0.2958, 0.7155, 0.6504], ["Ga", 0.8633, 0.5897, 0.5919], ["O", 0.6367, 0.9136, 0.8145], ["O", 0.3163, 0.277, 0.6903], ["O", 0.7158, 0.18, 0.8065], ["O", 0.1528, 0.8722, 0.7275], ["O", 0.6784, 0.8101, 0.896], ["O", 0.0861, 0.3643, 0.7211], ["Ga", 0.312, 0.3886, 0.5338], ["Hf", 0.8506, 0.3217, 0.8112], ["Ga", 0.2405, 0.3604, 0.7365], ["O", 0.9794, 0.6785, 0.8196], ["Hf", 0.8947, 0.3632, 0.5379], ["O", 0.2618, 0.8096, 0.8923], ["Ga", 0.8809, 0.9688, 0.7339], ["O", 0.0164, 0.0873, 0.4774], ["Hf", 0.7911, 0.364, 0.6404], ["O", 0.753, 0.2694, 0.9136], ["Ga", 0.7803, 0.724, 0.7129], ["Ga", 0.6728, 0.5638, 0.7735], ["O", 0.8764, 0.381, 0.9806], ["O", 0.6345, 0.7212, 0.7405], ["Ga", 0.7292, 0.4277, 0.9065], ["O", 0.3635, 0.458, 0.8735], ["O", 0.0095, 0.8038, 0.5288], ["O", 0.9685, 0.4454, 0.7911], ["O", 0.8851, 0.694, 0.8991], ["Ga", 0.5157, 0.8094, 0.7168], ["O", 0.8615, 0.8904, 0.463], ["O", 0.2774, 0.6062, 0.8151], ["O", 0.2646, 0.7642, 0.4957], ["O", 0.5858, 0.1079, 0.8768], ["O", 0.0783, 0.7673, 0.9501], ["Ga", 0.6941, 0.043, 0.8403], ["O", 0.3513, 0.0186, 0.8414], ["O", 0.8414, 0.0427, 0.868], ["Hf", 0.3173, 0.9071, 0.528], ["O", 0.0059, 0.9979, 0.6289], ["Ga", 0.8508, 0.619, 0.8496], ["O", 0.2927, 0.6031, 0.9434], ["O", 0.7151, 0.6557, 0.8209], ["O", 0.2722, 0.9904, 0.6678], ["O", 0.1169, 0.6232, 0.4651], ["O", 0.6508, 0.0959, 0.4782], ["O", 0.3429, 0.8414, 0.991], ["O", 0.0863, 0.8077, 0.6441], ["Hf", 0.3108, 0.6322, 0.8832], ["O", 0.0283, 0.6234, 0.5823], ["O", 0.7332, 0.5526, 0.9456], ["O", 0.2564, 0.0292, 0.4918], ["O", 0.2278, 0.2692, 0.5066], ["O", 0.6857, 0.9314, 0.5512], ["O", 0.7508, 0.7751, 0.6614], ["O", 0.3898, 0.3907, 0.4796], ["Hf", 0.6738, 0.8229, 0.6114], ["Hf", 0.9773, 0.2261, 0.7054], ["Hf", 0.1425, 0.6586, 0.5286], ["O", 0.8389, 0.8271, 0.9748], ["Hf", 0.1094, 0.5402, 0.8145], ["O", 0.8316, 0.1822, 0.6627], ["O", 0.1473, 0.105, 0.8363], ["O", 0.828, 0.7567, 0.5832], ["Ga", 0.4906, 0.4265, 0.8368], ["O", 0.0028, 0.5913, 0.6724], ["O", 0.4598, 0.9601, 0.9281], ["Hf", 0.0596, 0.8777, 0.5847], ["O", 0.5732, 0.4034, 0.8866], ["O", 0.2081, 0.0028, 0.9529], ["Hf", 0.9531, 0.1518, 0.6073], ["O", 0.3578, 0.2198, 0.8825], ["O", 0.7348, 0.5339, 0.6334], ["O", 0.7924, 0.2536, 0.5021], ["O", 0.5135, 0.226, 0.9501], ["O", 0.9355, 0.2392, 0.8564], ["Ga", 0.7521, 0.7216, 0.938], ["O", 0.2203, 0.3472, 0.7952], ["O", 0.8676, 0.3752, 0.6982], ["O", 0.0062, 0.0483, 0.7091], ["O", 0.9966, 0.1824, 0.947], ["O", 0.4629, 0.2876, 0.8053], ["O", 0.5504, 0.1809, 0.7253], ["Ga", 0.4259, 0.3453, 0.9144], ["O", 0.0535, 0.2271, 0.6499], ["Ga", 0.3356, 0.3807, 0.6427], ["O", 0.483, 0.1045, 0.6516], ["O", 0.9471, 0.9473, 0.7871], ["O", 0.2895, 0.1085, 0.7603], ["O", 0.5166, 0.5426, 0.796], ["Ga", 0.5389, 0.2984, 0.591], ["O", 0.6652, 0.0033, 0.6264], ["Hf", 0.8366, 0.8521, 0.5262], ["O", 0.2092, 0.855, 0.8016], ["Ga", 0.1062, 0.9468, 0.6766], ["Ga", 0.6422, 0.1565, 0.9285], ["Ga", 0.2802, 0.9353, 0.7584], ["O", 0.82, 0.4607, 0.8587], ["O", 0.5631, 0.1557, 0.564], ["O", 0.7408, 0.7254, 0.4981], ["Ga", 0.3562, 0.5945, 0.6832], ["O", 0.9396, 0.1968, 0.7741], ["O", 0.1258, 0.6106, 0.8739], ["Hf", 0.2934, 0.1966, 0.8206], ["Hf", 0.6642, 0.1193, 0.6758], ["Ga", 0.8786, 0.1615, 0.9114], ["O", 0.3318, 0.4909, 0.7308], ["Hf", 0.7304, 0.1099, 0.5397], ["Ga", 0.3791, 0.5954, 0.772], ["O", 0.4294, 0.9426, 0.7333], ["O", 0.8097, 0.5803, 0.7386], ["O", 0.0959, 0.6196, 0.7567], ["O", 0.9134, 0.8059, 0.7289], ["Hf", 0.13, 0.6385, 0.634], ["Ga", 0.6577, 0.6063, 0.5277], ["O", 0.4633, 0.5015, 0.6517], ["O", 0.8913, 0.0209, 0.5545], ["Ga", 0.5177, 0.0367, 0.5999]]}, "definitions": "The barrier for holes is the channel's valence edge less the insulator's, and that for electrons is the insulator's conduction edge less the channel's. By our own rule, the glass's valence edge passes over one filled level for every 20 anions, which in oxides usually puts it 0.2 to 0.7 eV under the highest, and with nitrogen can put it further. Its conduction edge passes over up to as many empty levels that are spread over fewer than ten atoms.", "run_times": ["r²SCAN and HSE06 on the channel's crystal in our DFT code (8 atoms): 41 s on 16 vCPUs (AMD EPYC).", "melt, quench and vibrations of the glass with PET-MAD, 6 runs (108 atoms): 5,828 to 6,264 s each on 4 vCPUs (AMD EPYC).", "r²SCAN relaxation of the glass in our DFT code, 6 runs (108 atoms): 236 to 1,474 s each on 16 vCPUs (AMD EPYC, Intel Xeon).", "levels of the glass in our DFT code, once with HSE06 and twice with dielectric-dependent PBE0, 6 runs (108 atoms): 441 to 980 s each on 16 vCPUs (AMD EPYC, Intel Xeon).", "melt and quench of the insulator on the channel with PET-MAD, 10 runs (243 atoms): 698 to 1,610 s each on 16 vCPUs (AMD EPYC, Intel Xeon).", "r²SCAN relaxation of the stack in our DFT code, 10 runs (243 atoms): 259 to 1,030 s each on 16 vCPUs (AMD EPYC, Intel Xeon)."]}